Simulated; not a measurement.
{"formula": "Eu(HF)(BF4)2F", "space_group": "P2_1/m", "property": "refractive index and optical absorption", "method": {"name": "r²SCAN by independent particles, moved to HSE06's gap, without excitons, local fields, phonons or spin–orbit coupling", "program": "dft", "known_error": "We have no test on magnets, and in our tests on 54 other crystals with direct gaps over 1.2 eV, it missed the refractive index measured below the gap by 3% on average."}, "notes": ["Spin–orbit coupling, which is left out, splits a partly filled f shell, and may change the gap and this spectrum markedly.", "The onsets share the error of HSE06's gap. We have no test on trivalent europium, whose empty 4f level may set the gap, and in our tests on three chalcogenides of divalent europium, whose gaps start from 4f levels, HSE06 was 1 to 1.5 eV narrower than the measured gap.", "The remaining notes are on the crystal's structure and ground state.", "r²SCAN puts Eu's filled 4f levels too high, which narrows the gap of a compound of divalent Eu or closes it, and its volume can be 5% too small. It also binds trivalent Eu too weakly, by about 0.6 eV for each Eu atom beyond its usual error, in our test against measurement.", "Beside the open 4f shell of trivalent Ce, Eu or Yb, the gap in r²SCAN usually opens at the 4f levels, and was 4 to 8 times too narrow in our tests on five oxides.", "r²SCAN can choose the wrong magnetic order, or give one to a crystal that really has none."], "caution": "Some of these results are doubtful; see the notes after them.", "structure": {"cell": {"a": 7.063, "b": 5.773, "c": 8.676, "beta": 113.14}, "sites": [["Eu", "2e", 0.2317, 0.25, 0.155], ["B", "2e", 0.4208, 0.25, 0.8098], ["B", "2e", 0.7403, 0.25, 0.5498], ["H", "2e", 0.9397, 0.25, 0.3544], ["F", "2a", 0, 0, 0], ["F", "2e", 0.2756, 0.25, 0.8842], ["F", "2e", 0.3301, 0.25, 0.6401], ["F", "2e", 0.5692, 0.25, 0.3975], ["F", "2e", 0.9198, 0.25, 0.5199], ["F", "2e", 0.9421, 0.25, 0.2444], ["F", "4f", 0.2631, 0.5527, 0.3567], ["F", "4f", 0.4507, 0.5521, 0.1315]], "relaxed_in": "r²SCAN", "starting_structure": "a guess, made by putting other elements into another crystal's structure, and relaxing or resizing it with learned potentials"}, "values": {"refractive_index_at_long_wavelengths": 1.39, "electronic_permittivity": 1.92, "refractive_index_at_589_nm": 1.39, "refractive_index_at_589_nm_by_polarisation": {"at 31° from a": 1.38, "along b": 1.4, "at 54° from c": 1.4}, "birefringence_at_long_wavelengths": 0.016, "birefringence_at_589_nm": 0.019, "abbe_number": 89, "onset_of_direct_absorption_at_1_per_μm_eV": 4.62, "onset_above_band_gap_eV": 0.01, "onset_of_direct_absorption_at_10_per_μm_eV": 4.81, "direct_absorption_at_589_nm_per_μm": 0, "efficiency_of_an_ideal_solar_cell_0.5_μm_thick_by_direct_absorption_percent": 0.0}, "ground_state": {"method": "r²SCAN", "program": "dft", "energy_above_hull_meV_per_atom": 0, "magnetic_order": "ferromagnetic", "kind_of_order_is_decided_in_this_method": false}, "notes_on_the_results": {"notes": ["Every transition is moved up by 3.88 eV, which makes the least direct gap 4.62 eV, as in HSE06. That is also its band gap, to within 0.02 eV.", "The transition across r²SCAN's least direct gap, at Γ, is forbidden or nearly so: its Kane energy 2|p|²/m is under 0.01 eV. No transition at that point up to 3.0 eV higher has a mean Kane energy of 1 eV.", "Some polarisation reaches 1 per μm at 4.62 eV, but from 5.10 to 5.27 eV none does, and only at 5.53 eV do they all. The first polarisation lies along b and the last at 12° from c, 90° apart. In between, the strongest absorption falls back to 0.00 per μm, at 5.17 eV.", "Up to 12 eV, the mean ε₂, smoothed by 0.1 eV, has peaks of 0.31 at 4.8 eV, 0.15 at 5.6 eV and 0.15 at 7.2 eV.", "The shift exceeds the gap that it corrects, so the strength of the absorption near the edge is uncertain. Where that absorption is strong, the index is uncertain too, even at long wavelengths. In a magnet one shift for all transitions is crude, and those within an ion's own shell, which colour many such crystals, are missing. r²SCAN misplaces the f levels of Eu, so the transitions from or to them are unreliable.", "A weaker band lies below the main absorption, and the onset at 1 per μm may be either's.", "The remaining notes are on the crystal's structure and ground state.", "Its Eu has a moment of about 6 μB, which marks it as trivalent, or nearly so. The real trivalent ion has no moment in its ground state, since its orbital moment, which is left out here, cancels its spin. r²SCAN also puts its one empty majority-spin 4f level at or just above the Fermi level, which closes any real gap or makes it far too narrow.", "The magnetic order is undecided, since the lowest states are too close to rank with confidence."]}, "run_times": {"this_property": ["HSE06 single point with band energies (28 atoms, 24 k-points, bands at 4 k-points, spin-polarised): 1.8 min on 16 vCPUs (Intel Xeon).", "r²SCAN single point with independent-particle optics (28 atoms, 192 k-points, 199 bands, k·p interpolation between the k-points, spin-polarised): 69 s on 16 vCPUs (AMD EPYC).", "r²SCAN single point with independent-particle optics (28 atoms, 192 k-points, 1 k-point for the optics, 59 empty bands, spin-polarised): 3.1 min on 16 vCPUs (Intel Xeon).", "Together these used 96 vCPU-minutes."]}}